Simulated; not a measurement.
{"title": "Selective deposition: Mo(NtBu)₂(NMe₂)₂ [bis(tert-butylimido)bis(dimethylamido)molybdenum] on a layer of the inhibitor BuPO₃H₂ [butylphosphonic acid] on amorphous Al₂O₃ with 7.2 OH per nm²", "layer": {"each_molecule_binds_by": "BuPO₃H₂ + OH* → PC₄H₁₀O₃* + H₂O", "note": "The layer is taken as given here, whether or not it would form and last at a process's temperature. Its groups differ in their H atoms, and by their shortest bonds the cell has 3 PC₄H₉O₃, 2 PC₄H₁₀O₃ and 1 PC₄H₁₁O₃."}, "notation": "A star marks what is bound to the surface, and an inhibitor's group is written as its formula in square brackets.", "series": [{"series": "Selective deposition: Mo(NtBu)₂(NMe₂)₂ [bis(tert-butylimido)bis(dimethylamido)molybdenum] on a layer of BuPO₃H₂ [butylphosphonic acid] on each surface", "what_changes": "the surface"}, {"series": "Selective deposition: each precursor on a layer of BuPO₃H₂ [butylphosphonic acid] on amorphous Al₂O₃ with 7.2 OH per nm²", "what_changes": "the precursor"}, {"series": "Selective deposition: Mo(NtBu)₂(NMe₂)₂ [bis(tert-butylimido)bis(dimethylamido)molybdenum] on a layer of each inhibitor on amorphous Al₂O₃ with 7.2 OH per nm²", "what_changes": "the inhibitor"}], "method": {"slab": "The slab was cut from a glass that the learned potential PET-MAD-S 1.6 quenched from the melt, and that r²SCAN+rVV10 relaxed to zero stress. Its lower part is held, and carries three split water molecules. That potential placed the water, and annealed the slab, and r²SCAN+rVV10 then chose among several forms. Learned potentials proposed the layer's packing. For this record DFT relaxed all but the 52 held atoms of the slab's 207 (Al₃₆P₆C₂₄H₆₈O₇₃), in a periodic cell of 10.36 by 10.70 Å at 90° (1.11 nm²) that is 37.5 Å high. Those atoms and that height are the full layer's.", "dft": "Plane-wave PAW DFT, with a cutoff of 540 eV (around which the plane waves fade out), the Γ point alone, Gaussian smearing of 0.01 eV and a dipole correction. Each gas is one molecule in a box, at the same cutoff. Structures were converged on r²SCAN+rVV10's own forces, to 0.05 eV/Å, or at worst 0.1, unless a doubt says otherwise, by our optimiser, in which a learned potential only chooses the next point. Each energy is then a single point with a search for lower electronic states, magnetic ones included. The values in HSE06-D3(BJ), optB88-vdW, rev-vdW-DF2 and ωB97M-V are such single points on r²SCAN+rVV10's structures, and not those methods' own minima or saddles.", "search": "The structures were proposed by the potential PET-MAD (PET-MAD-S 1.6, learned from r²SCAN without spin), with D3(BJ) added. For binding, the whole precursor was dropped on the layer from up to 40 starts, and the lowest were briefly annealed with the layer. A reaction's own start counts as bound too, unless the potential's way in to it has a hump that would hinder it. A lower start behind such a hump is noted, or listed as a reaction if it binds by over 1.8 eV. Each search's energies count from the lowest, in DFT, of a few forms of the layer alone, among them any lower one that it had itself made. These reactions were searched, unless a note says otherwise: the sort that is fastest on the clean face and up to two others, at the roomiest places that the layer leaves, and the likeliest of a few sorts of attack on the inhibitor. For each, the precursor was lowered into the layer from up to 40 starts, held with its bonds half made, and annealed. The lowest structures were climbed to saddles, or scanned along those bonds. Where the top was low, the precursor was also drawn back out by stages, to look for a higher point on its way in. DFT then converged the best path's top and its products, but didn't follow the path between them. A saddle has a negative curvature in DFT along the reacting bonds, and may have soft unstable motions besides. Where none was reached, the top is a structure that springs held, without the springs' energy, which can lie above or below the true saddle. Where the way in has a top too, the values are for the one whose free energy at 500 K is estimated to be higher, and each rate takes whichever is higher by its own method and temperature. One search or more was repeated with springs that keep the face's reacting atoms or the attacked inhibitor in place, as its first path had strayed. That can also bar a real path, such as one that pulls an atom out of the face. A second learned potential also annealed some of the best structures, and its structure is used where DFT found that clearly lower. A lower pose or path, or another reaction altogether, may exist.", "states": "All of these are r²SCAN+rVV10's, unless a key names another method. An atom's number is its place in the cell, and a bonded neighbour is any atom within about 1.3 times the sum of the covalent radii, which at a saddle can be a mere contact. Energies count from the surface before the step, with any arriving gas far away. A slab's gap and edges are those of the whole thin slab at its k-points, surface states and underside included, so they aren't the material's own. The dipole is the whole cell's, and is positive where its positive end is on top. The room above a site is the mean distance to the inhibitors' nearest heavy atom from points 1.5, 3 and 4.5 Å above it, each counted up to 6 Å. Positions are those of the precursor and the atoms that hold it, with the vacuum along +z.", "rates": "Rates are by transition-state theory, from each named method's energies on r²SCAN+rVV10's structures, with a value for each temperature. The spread is the range of the methods' logarithms. rev-vdW-DF2 and optB88-vdW are close kin, so their agreement shows little. Gases are ideal, with their translation, rigid rotation, symmetry number and spin. Calculated vibrations are r²SCAN+rVV10's harmonic ones, of the whole molecule and of the surface's light atoms that it engages. A small imaginary one counts as real, and any under 50 cm⁻¹ is raised to that. Estimated vibrations come from a rule of ours, which turns a gas's rigid motions into soft vibrations and is fitted to calculated ones, so their prefactors are only typical ones. On 919 calculated states, most of them outside that fit, it misses the free energy's thermal part by 12% on average (about 13-fold in a rate at 280 °C), and by far more with bulky ligands, so it's shifted to match a like calculated state where there is one. For a bulky precursor that is bonded or reacting on an insulator's layer, that shift instead comes from fits of ours to how tightly its structure is held, made on about 4,000 calculated states. With each face left out in turn, they miss those states' thermal part by 5% on average (about threefold in a rate at 250 °C). They're less sure in the most crowded states, and at a top that is no saddle. Every site is taken to cover 0.2 nm², to match the calculated one, to ignore its neighbours and to trap each molecule that strikes it while it's empty. Desorption follows from that by detailed balance. “At once” marks a constant over kT/h, about 10¹³ s⁻¹, where this theory fails and no spread is given. A reaction's rate is how fast an unreacted site is converted for good, if that were its only reaction. A product can fall back until its by-product leaves, or until a further step uses it up, which is assumed to take a second. Only the time that a site spends unreacted is counted, so a rate can exceed that step's. A reaction with no barrier, whose product lies below the bound molecule, is taken straight from the gas, with no wait as that molecule, so its rate is an upper limit. The rate includes the wait for a molecule, so it can't exceed the collisions, and methods that all reach that limit may still differ on the barrier. Tunnelling, other conformers and a weakly bound molecule's free gliding are left out, so the spread isn't the whole error. These are single steps on an ideal face, and not rates of growth."}, "known_errors": ["This method's transition states missed our check against measurements: r²SCAN+rVV10 put 18 of 19, mostly of small molecules on silicon and metals, lower against the gas than experiments do, and was off by 0.38 eV on average (76% of their mean size, or 3.7 decades in a rate at 250 °C), and rev-vdW-DF2 by 0.30 eV (59%). A second check judged r²SCAN+rVV10's mean errors by pass marks that we fixed beforehand. Its measurements are mostly of small molecules, and its desorptions mostly of weakly bound ones, near 200 K. The 55 free-energy barriers to desorption from metals were 22% off, mostly too high, which passes, but is no better than guessing one value for all (rev-vdW-DF2 was 30% off, mostly too low, and misses). Without Au and Ag r²SCAN+rVV10's error is 32%, which would miss. The 31 on bare oxides and graphite were 18% off, which passes (rev-vdW-DF2 was 29% off, and misses). The 20 prefactors of desorption were 1.5 decades off, mostly too high, which only just passes, but is no better than guessing one value for all. The 16 free-energy barriers to a first reaction on metals were 26% off, mostly too low, which misses (rev-vdW-DF2 was 26% off, mostly too low, and misses). The 14 free-energy barriers to a layer's decomposition on metals were 51% off, mostly too high, which misses, and is no better than guessing one value for all (rev-vdW-DF2 was 50% off, and misses). The worst was four times too high, in a perfect layer that left its fragments no free site, and 3 more layers gave no value. The 10 chances that a precursor reacts at a collision were 4.2 decades off, too high in 8, which misses, and is no better than guessing one value for all (rev-vdW-DF2 was 4.0 decades off, too high in 8, and misses). About half of those references are our estimates from the dose that saturates a face, whereas the calculation is for its best site. The 12 chances that H₂ or CH₄ reacts at a collision with a metal were 1.6 decades off, too high in 12, which passes (rev-vdW-DF2 was 1.0 decades off, too high in 10, and passes). The 43 full layers' densities were 27% off, which misses. On metals the outcome was right for 42 of 43 molecules that react on heating, and 18 of 27 that leave whole, which misses. Another 5 of its slowest cases hadn't ended. No rate was checked for a precursor of Mo, Ru or Hf, on a native oxide, or for any precursor on a layer.", "The layer is one packing in a small periodic cell, on an ideal slab, and a missing molecule repeats in every cell. A real layer has a range of gaps, and boundaries and dirt, and can spread aside to make room. A co-reactant can also change it, as by hydrolysing a silane's remaining ligands. So these numbers don't say whether a real film grows. No barrier in a layer has been checked against a measurement.", "Forty cases on layers were searched again, from another seed and with twice the effort. In r²SCAN+rVV10, 76 bound states moved by 0.06 eV on average (5% of the binding), and three were lower by 0.2 to 0.9 eV. 126 reactions' tops moved by 0.15 eV (13% of their mean distance from the gas's level): 12 were lower by 0.2 to 1.3 eV, and 14 higher by 0.2 to 1.0. So the fastest rate at 250 °C moved over a hundredfold on 17 of 75 faces. Both searches share their potentials and their rules for sites, and can miss the same path.", "Outside the rates, energies are electronic ones, extrapolated to no smearing, with no zero-point, thermal or entropy terms and no spin–orbit coupling. They hold for this slab and coverage, and the slab's size wasn't varied for this case.", "These are calculated steps on ideal slabs, and no forecast of whether or where a film grows, even where the methods agree. A rule that we built on such steps called 22 of 50 published cases of selective deposition rightly (44%), where always saying “no selectivity” gets 25.", "The Al₂O₃ slab isn't in its lowest form. The values here count from the slab as it was prepared, unless they say otherwise."], "doubts": ["This is one patch of 1.1 nm² of one glass, whose sites differ from each other and from other patches'."], "on_the_full_layer": {"the_layer_alone": {"room_above_the_roomiest_site_Å": 2.0, "gap_eV": {"r²SCAN+rVV10": 4.72, "HSE06-D3(BJ)": 5.78}, "band_edges_from_the_vacuum_eV": {"r²SCAN+rVV10": {"highest_filled": -6.47, "lowest_empty": -1.74}, "HSE06-D3(BJ)": {"highest_filled": -7.3, "lowest_empty": -1.52}}, "dipole_e_Å": -0.03}, "binding": {"doubts": ["Some of these results are doubtful; see the notes after them."], "value": {"quantity": "adsorption energy of the whole precursor, which is negative where it binds", "eV": {"r²SCAN+rVV10": -0.79, "HSE06-D3(BJ)": -0.8, "optB88-vdW": -1.14, "rev-vdW-DF2": -0.72, "ωB97M-V": -0.91}, "agreement": "The slab's 5 methods with dispersion agree on the sign, and span 0.42 eV, or 53% of r²SCAN+rVV10's value."}, "held_by": "no bond or hydrogen bond, going by distances", "shortest_distances_Å": {"its Mo to an inhibitor's H": 3.2}, "height_of_its_Mo_above_the_undisturbed_layer's_highest_heavy_atom_Å": 1.8, "bader_charge_of_the_bound_molecule_e": 0.02, "notes_on_the_results": {"doubts": ["The bound precursor comes within 2.5 Å of its periodic image, so its energy includes that contact.", "The search met a form of the layer that lies 0.35 eV below the one that it was given, and its energies count from that."]}}, "reactions": [{"sort": "exchange of its NMe₂ with the face's O–H", "equation": "O–H* + Mo(NtBu)₂(NMe₂)₂ → O–Mo(NtBu)₂(NMe₂)* + HNMe₂"}, {"sort": "an attack at the inhibitor's own O–H", "equation": "[C₄H₉O₃P]H* + Mo(NtBu)₂(NMe₂)₂ → [C₄H₉O₃P]Mo(NtBu)₂(NMe₂)* + HNMe₂", "outcome": "DFT converged a saddle, which in the learned potential leads from the whole precursor to the products. On the way in between the inhibitors, the potential found no hump that lay above both its own top of the reaction and a level 1.1 eV under the gas.", "doubts": ["Some of these results are doubtful; see the notes after them."], "values": [{"quantity": "energy of the saddle, from the layer and the gas apart", "eV": {"r²SCAN+rVV10": 0.38, "HSE06-D3(BJ)": 0.54, "optB88-vdW": 0.0, "rev-vdW-DF2": 0.47, "ωB97M-V": 0.24}, "agreement": "The slab's 5 methods with dispersion span 0.54 eV, or 142% of r²SCAN+rVV10's value."}, {"quantity": "barrier, from the bound precursor to the saddle", "eV": {"r²SCAN+rVV10": 1.17, "HSE06-D3(BJ)": 1.35, "optB88-vdW": 1.14, "rev-vdW-DF2": 1.19, "ωB97M-V": 1.15}, "agreement": "The slab's 5 methods with dispersion span 0.21 eV, or 18% of r²SCAN+rVV10's value."}, {"quantity": "reaction energy with all the products on the surface, from the layer and the gas apart", "eV": {"r²SCAN+rVV10": -0.01, "HSE06-D3(BJ)": 0.27, "optB88-vdW": -0.44, "rev-vdW-DF2": 0.19, "ωB97M-V": -0.35}, "agreement": "The slab's 5 methods with dispersion disagree on the sign, and span 0.71 eV."}, {"quantity": "reaction energy with its last product in the gas, from the layer and the gas apart", "eV": {"r²SCAN+rVV10": 0.31, "HSE06-D3(BJ)": 0.41, "optB88-vdW": -0.02, "rev-vdW-DF2": 0.45, "ωB97M-V": -0.01}, "agreement": "The slab's 5 methods with dispersion lie on both sides of zero, and span 0.47 eV, or 152% of r²SCAN+rVV10's value."}], "states": [{"state": "the reaction's top", "energy_eV": 0.38, "lengths_Å": {"H189–N238": 1.32, "Mo208–O123": 3.92, "O123–H189": 1.19, "Mo208–N238": 2.09}, "height_of_its_Mo_above_the_undisturbed_layer's_highest_heavy_atom_Å": 0.5, "other_changes_among_the_surface's_own_bonds": "O79–Al87 parted", "bonded_neighbours_Å": {"O123": "H189 1.19, P122 1.53", "H189": "O123 1.19, N238 1.32", "Mo208": "N213 1.75, N227 1.75, N247 1.94, N238 2.09", "N238": "H189 1.32, C237 1.47, C239 1.47, Mo208 2.09"}, "bader_charges_e": {"O123": -1.49, "H189": 0.58, "Mo208": 2.25, "N238": -1.18}, "gap_eV": {"r²SCAN+rVV10": 2.71, "HSE06-D3(BJ)": 3.73}, "dipole_e_Å": 1.24}, {"state": "the products on the surface", "energy_eV": -0.01, "lengths_Å": {"H189–N238": 1.02, "Mo208–O123": 2.17, "O123–H189": 2.4, "Mo208–N238": 2.39}, "height_of_its_Mo_above_the_undisturbed_layer's_highest_heavy_atom_Å": -0.8, "other_changes_among_the_surface's_own_bonds": "O79–Al87 parted", "bonded_neighbours_Å": {"O123": "P122 1.53, Mo208 2.17", "H189": "N238 1.02", "Mo208": "N213 1.75, N227 1.75, N247 1.96, N238 2.39, O123 2.17", "N238": "H189 1.02, C239 1.47, C237 1.47, Mo208 2.39"}, "bader_charges_e": {"O123": -1.52, "H189": 0.39, "Mo208": 2.33, "N238": -1.08}, "gap_eV": {"r²SCAN+rVV10": 2.75, "HSE06-D3(BJ)": 3.6}, "dipole_e_Å": 1.02}, {"state": "the surface without what leaves", "energy_eV": 0.31, "lengths_Å": {"Mo208–O123": 2.01}, "height_of_its_Mo_above_the_undisturbed_layer's_highest_heavy_atom_Å": -1.2, "other_changes_among_the_surface's_own_bonds": "O79–Al87 parted", "bonded_neighbours_Å": {"O123": "P122 1.57, Mo208 2.01", "Mo208": "N213 1.74, N227 1.75, N247 1.94, O123 2.01"}, "bader_charges_e": {"O123": -1.46, "Mo208": 2.32}, "gap_eV": {"r²SCAN+rVV10": 3.46, "HSE06-D3(BJ)": 4.45}, "dipole_e_Å": 0.68}], "positions_Å": {"the reaction's top": "P122 5.79 5.19 20.90; O123 5.21 4.16 21.88; H189 5.26 4.26 23.06; Mo208 3.78 5.02 25.43; C209 4.20 3.02 28.77; C210 2.98 3.13 27.85; C211 1.82 3.82 28.58; C212 2.55 1.74 27.38; N213 3.32 3.91 26.69; H214 4.52 4.01 29.11; H215 5.04 2.56 28.23; H216 3.97 2.41 29.64; H217 0.96 3.92 27.92; H218 1.52 3.22 29.45; H219 2.11 4.81 28.92; H220 3.36 1.25 26.83; H221 1.69 1.81 26.71; H222 2.29 1.11 28.23; C223 4.73 8.88 26.48; C224 4.87 7.46 27.04; C225 6.32 7.17 27.42; C226 3.96 7.29 28.26; N227 4.47 6.53 26.01; H228 5.36 8.99 25.60; H229 3.70 9.07 26.19; H230 5.04 9.61 27.23; H231 6.42 6.15 27.81; H232 6.97 7.26 26.55; H233 6.66 7.87 28.18; H234 2.92 7.47 27.99; H235 4.25 7.99 29.05; H236 4.04 6.27 28.65; C237 6.63 4.27 24.91; N238 5.28 4.02 24.37; C239 5.03 2.57 24.33; H240 7.38 3.78 24.29; H241 6.83 5.34 24.93; H242 6.72 3.88 25.93; H243 5.71 2.10 23.63; H244 4.01 2.38 23.99; H245 5.16 2.13 25.32; C246 1.09 4.52 24.25; N247 2.23 5.43 24.35; C248 1.92 6.75 23.83; H249 0.78 4.43 23.21; H250 0.24 4.91 24.83; H251 1.35 3.53 24.62; H252 2.77 7.41 23.92; H253 1.06 7.19 24.36; H254 1.66 6.68 22.77"}, "notes_on_the_results": {"doubts": ["Its product's acid group has another O that could also bond to the Mo. That chelate wasn't searched for, and may be lower.", "The search met a form of the layer that lies 0.35 eV below the one that it was given, and its energies count from that."]}}], "not_searched": ["The clean face's reaction O–H* + Mo(NtBu)₂(NMe₂)₂ → O–Mo(NtBu)(NHtBu)(NMe₂)₂* wasn't searched here."], "rates": {"celsius": [150, 250, 350], "gas_pressure_Pa": 10, "log10_collisions_with_a_site_per_second": [4.2, 4.1, 4.1], "the_whole_molecule": {"vibrations": "estimated", "entropy_of_adsorption_J_per_mol_K_at_250_C_and_1_bar": -226, "desorption": {"log10_rate_constant_per_second": {"r²SCAN+rVV10": [11.7, "at once", "at once"], "rev-vdW-DF2": [12.5, "at once", "at once"], "optB88-vdW": [7.5, 9.8, 11.4], "HSE06-D3(BJ)": [11.5, "at once", "at once"], "ωB97M-V": [10.2, 12.0, "at once"], "spread": [5.0, null, null]}}, "log10_share_of_sites_taken_if_it_did_not_react": {"r²SCAN+rVV10": [-7.5, -9.1, -10.2], "rev-vdW-DF2": [-8.4, -9.8, -10.8], "optB88-vdW": [-3.3, -5.7, -7.3], "HSE06-D3(BJ)": [-7.3, -9.0, -10.1], "ωB97M-V": [-6.1, -7.9, -9.2], "spread": [5.1, 4.1, 3.5]}}, "reactions": [{"equation": "O–H* + Mo(NtBu)₂(NMe₂)₂ → O–Mo(NtBu)₂(NMe₂)* + HNMe₂"}, {"equation": "[C₄H₉O₃P]H* + Mo(NtBu)₂(NMe₂)₂ → [C₄H₉O₃P]Mo(NtBu)₂(NMe₂)* + HNMe₂, where the inhibitor's group is in square brackets", "vibrations": "calculated and estimated", "over_its_transition_state_from_the_bound_molecule": {"log10_prefactor_per_second_at_250_C": 12.5, "arrhenius_activation_energy_eV_at_250_C": {"r²SCAN+rVV10": 1.11, "rev-vdW-DF2": 1.13, "optB88-vdW": 1.08, "HSE06-D3(BJ)": 1.29, "ωB97M-V": 1.09}, "log10_rate_constant_per_second": {"r²SCAN+rVV10": [-0.7, 1.8, 3.5], "rev-vdW-DF2": [-0.9, 1.6, 3.4], "optB88-vdW": [-0.3, 2.1, 3.8], "HSE06-D3(BJ)": [-2.8, 0.1, 2.1], "ωB97M-V": [-0.5, 2.0, 3.7], "spread": [2.5, 2.0, 1.7]}}, "log10_reverse_rate_constant_per_second": {"r²SCAN+rVV10": ["at once", "at once", "at once"], "rev-vdW-DF2": ["at once", "at once", "at once"], "optB88-vdW": [12.8, "at once", "at once"], "HSE06-D3(BJ)": ["at once", "at once", "at once"], "ωB97M-V": [11.0, 12.0, 12.7]}, "desorption_of_its_by_product": "at once", "log10_chance_that_a_colliding_molecule_reacts_before_it_leaves": {"r²SCAN+rVV10": [-12.8, -12.3, -11.9], "rev-vdW-DF2": [-15.2, -14.2, -13.5], "optB88-vdW": [-7.8, -8.1, -8.4], "HSE06-D3(BJ)": [-16.1, -14.9, -14.1], "ωB97M-V": [-10.7, -10.0, -9.5], "spread": [8.3, 6.8, 5.7]}, "log10_rate_per_site_per_second_if_it_were_the_only_reaction": {"r²SCAN+rVV10": [-8.7, -8.2, -7.8], "rev-vdW-DF2": [-11.1, -10.1, -9.5], "optB88-vdW": [-3.6, -4.0, -4.3], "HSE06-D3(BJ)": [-11.9, -10.8, -10.0], "ωB97M-V": [-6.5, -5.9, -5.5], "spread": [8.3, 6.8, 5.7]}}]}}, "on_the_layer_with_one_molecule_missing": {"the_layer_alone": {"room_above_the_roomiest_site_Å": 2.2, "gap_eV": {"r²SCAN+rVV10": 4.49, "HSE06-D3(BJ)": 5.46}, "band_edges_from_the_vacuum_eV": {"r²SCAN+rVV10": {"highest_filled": -6.58, "lowest_empty": -2.09}, "HSE06-D3(BJ)": {"highest_filled": -7.34, "lowest_empty": -1.88}}, "dipole_e_Å": -0.24}, "binding": {"doubts": ["Some of these results are doubtful; see the notes after them."], "value": {"quantity": "adsorption energy of the whole precursor, which is negative where it binds", "eV": {"r²SCAN+rVV10": -0.92, "HSE06-D3(BJ)": -0.88, "optB88-vdW": -1.28, "rev-vdW-DF2": -0.78, "ωB97M-V": -1.07}, "agreement": "The slab's 5 methods with dispersion agree on the sign, and span 0.50 eV, or 54% of r²SCAN+rVV10's value."}, "held_by": "no bond or hydrogen bond, going by distances", "shortest_distances_Å": {"its H to an inhibitor's H": 2.11}, "height_of_its_Mo_above_the_undisturbed_layer's_highest_heavy_atom_Å": 0.7, "bader_charge_of_the_bound_molecule_e": 0.02, "notes_on_the_results": {"doubts": ["The bound precursor comes within 2.5 Å of its periodic image, so its energy includes that contact.", "The search met a form of the layer that lies 0.43 eV below the one that it was given, and its energies count from that."]}}, "reactions": [{"sort": "exchange of its NMe₂ with the face's O–H", "equation": "O–H* + Mo(NtBu)₂(NMe₂)₂ → O–Mo(NtBu)₂(NMe₂)* + HNMe₂"}, {"sort": "an attack at the inhibitor's own O–H, with the precursor bonding to that group's free O", "equation": "[C₄H₉O₃P]H* + Mo(NtBu)₂(NMe₂)₂ → [C₄H₉O₃P]Mo(NtBu)₂(NMe₂)* + HNMe₂", "outcome": "The learned potential found no barrier to the change of bonds, and DFT didn't test that.", "doubts": ["Some of these results are doubtful; see the notes after them."], "values": [{"quantity": "reaction energy with all the products on the surface, from the layer and the gas apart", "eV": {"r²SCAN+rVV10": -1.57, "HSE06-D3(BJ)": -1.43, "optB88-vdW": -1.88, "rev-vdW-DF2": -1.36, "ωB97M-V": -1.76}, "agreement": "The slab's 5 methods with dispersion agree on the sign, and span 0.52 eV, or 33% of r²SCAN+rVV10's value."}, {"quantity": "reaction energy with its last product in the gas, from the layer and the gas apart", "eV": {"r²SCAN+rVV10": -1.22, "HSE06-D3(BJ)": -1.26, "optB88-vdW": -1.53, "rev-vdW-DF2": -1.14, "ωB97M-V": -1.4}, "agreement": "The slab's 5 methods with dispersion agree on the sign, and span 0.39 eV, or 32% of r²SCAN+rVV10's value."}], "states": [{"state": "the products on the surface", "energy_eV": -1.57, "lengths_Å": {"H137–N222": 1.04, "Mo192–O125": 2.12, "O126–H137": 1.77, "Mo192–N222": 2.3}, "height_of_its_Mo_above_the_undisturbed_layer's_highest_heavy_atom_Å": -0.8, "bonded_neighbours_Å": {"O125": "P124 1.56, Mo192 2.12", "O126": "P124 1.51", "H137": "N222 1.04", "Mo192": "N197 1.75, N211 1.76, N231 1.99, N222 2.30, O125 2.12", "N222": "H137 1.04, C221 1.47, C223 1.47, Mo192 2.30"}, "bader_charges_e": {"O125": -1.5, "O126": -1.54, "H137": 0.47, "Mo192": 2.35, "N222": -1.12}, "gap_eV": {"r²SCAN+rVV10": 2.86, "HSE06-D3(BJ)": 3.75}, "dipole_e_Å": 0.2}, {"state": "the surface without what leaves", "energy_eV": -1.22, "lengths_Å": {"Mo192–O125": 1.94}, "height_of_its_Mo_above_the_undisturbed_layer's_highest_heavy_atom_Å": -1.1, "bonded_neighbours_Å": {"O125": "P124 1.58, Mo192 1.94", "O126": "P124 1.49", "Mo192": "N211 1.74, N197 1.75, N231 1.95, O125 1.94"}, "bader_charges_e": {"O125": -1.45, "O126": -1.54, "Mo192": 2.35}, "gap_eV": {"r²SCAN+rVV10": 3.69, "HSE06-D3(BJ)": 4.57}, "dipole_e_Å": 0.23}], "positions_Å": {"the products on the surface": "P124 6.36 4.06 20.31; O125 5.83 5.01 21.43; O126 7.85 3.82 20.43; H137 7.90 4.10 22.18; Mo192 5.89 5.50 23.49; C193 3.04 4.49 25.62; C194 4.20 3.57 25.24; C195 3.65 2.23 24.73; C196 5.12 3.34 26.44; N197 4.93 4.20 24.16; H198 2.37 4.63 24.77; H199 3.42 5.47 25.92; H200 2.47 4.06 26.45; H201 4.46 1.55 24.48; H202 3.03 1.76 25.50; H203 3.04 2.38 23.84; H204 5.52 4.29 26.79; H205 5.96 2.70 26.15; H206 4.58 2.85 27.25; C207 7.89 8.31 25.62; C208 7.14 7.03 26.00; C209 8.10 6.09 26.75; C210 5.96 7.37 26.92; N211 6.63 6.38 24.81; H212 8.71 8.09 24.92; H213 7.22 9.03 25.13; H214 8.31 8.78 26.51; H215 7.61 5.14 26.98; H216 8.99 5.89 26.16; H217 8.41 6.56 27.68; H218 5.25 8.02 26.41; H219 6.32 7.89 27.81; H220 5.44 6.47 27.23; C221 8.39 3.54 24.09; N222 7.95 4.54 23.11; C223 8.95 5.60 22.96; H224 9.37 3.13 23.82; H225 8.45 3.99 25.08; H226 7.66 2.73 24.12; H227 9.16 6.07 23.92; H228 8.57 6.36 22.27; H229 9.88 5.20 22.54; C230 3.35 6.62 22.38; N231 4.57 6.93 23.09; C232 4.49 8.25 23.67; H233 3.49 5.77 21.72; H234 3.03 7.48 21.77; H235 2.52 6.40 23.08; H236 3.64 8.33 24.38; H237 4.32 9.01 22.89; H238 5.40 8.50 24.20"}, "notes_on_the_results": {"doubts": ["Its product's acid group has another O that could also bond to the Mo. That chelate wasn't searched for, and may be lower.", "The search met a form of the layer that lies 0.66 eV below the one that it was given, and its energies count from that."]}}], "not_searched": ["The clean face's reaction O–H* + Mo(NtBu)₂(NMe₂)₂ → O–Mo(NtBu)(NHtBu)(NMe₂)₂* wasn't searched here."], "rates": {"celsius": [150, 250, 350], "gas_pressure_Pa": 10, "log10_collisions_with_a_site_per_second": [4.2, 4.1, 4.1], "the_whole_molecule": {"vibrations": "estimated", "entropy_of_adsorption_J_per_mol_K_at_250_C_and_1_bar": -226, "desorption": {"log10_prefactor_per_second_at_250_C": 19.7, "arrhenius_activation_energy_eV_at_250_C": {"r²SCAN+rVV10": 0.8, "optB88-vdW": 1.17, "HSE06-D3(BJ)": 0.77, "ωB97M-V": 0.96}, "log10_rate_constant_per_second": {"r²SCAN+rVV10": [10.1, 12.0, "at once"], "rev-vdW-DF2": [11.8, "at once", "at once"], "optB88-vdW": [5.8, 8.5, 10.3], "HSE06-D3(BJ)": [10.5, 12.3, "at once"], "ωB97M-V": [8.2, 10.5, 11.9], "spread": [6.0, null, null]}}, "log10_share_of_sites_taken_if_it_did_not_react": {"r²SCAN+rVV10": [-6.0, -7.9, -9.1], "rev-vdW-DF2": [-7.6, -9.2, -10.3], "optB88-vdW": [-1.7, -4.4, -6.2], "HSE06-D3(BJ)": [-6.4, -8.2, -9.4], "ωB97M-V": [-4.1, -6.4, -7.9], "spread": [5.9, 4.8, 4.1]}}, "reactions": [{"equation": "O–H* + Mo(NtBu)₂(NMe₂)₂ → O–Mo(NtBu)₂(NMe₂)* + HNMe₂"}, {"equation": "[C₄H₉O₃P]H* + Mo(NtBu)₂(NMe₂)₂ → [C₄H₉O₃P]Mo(NtBu)₂(NMe₂)* + HNMe₂, where the inhibitor's group is in square brackets", "note": "No barrier was found on the path to its product, so its rate is an upper limit.", "vibrations": "estimated", "desorption_of_its_by_product": "at once", "log10_chance_that_a_colliding_molecule_reacts_before_it_leaves": {"r²SCAN+rVV10": [0.0, 0.0, 0.0], "rev-vdW-DF2": [0.0, 0.0, -0.1], "optB88-vdW": [0.0, 0.0, 0.0], "HSE06-D3(BJ)": [0.0, 0.0, 0.0], "ωB97M-V": [0.0, 0.0, 0.0], "spread": [0.0, 0.0, 0.1]}, "log10_rate_per_site_per_second_if_it_were_the_only_reaction": {"r²SCAN+rVV10": [4.2, 4.1, 4.1], "rev-vdW-DF2": [4.2, 4.1, 3.9], "optB88-vdW": [4.2, 4.1, 4.1], "HSE06-D3(BJ)": [4.2, 4.1, 4.0], "ωB97M-V": [4.2, 4.1, 4.1], "spread": [0.0, 0.0, 0.2]}}]}}, "run_times": ["annealing of the layer with the learned potential PET-MAD and D3(BJ), 2 runs (191 to 207 atoms): 1,037 to 1,605 s each on 16 vCPUs (AMD EPYC, Intel Xeon).", "search for the precursor's poses on the layer with the learned potential PET-MAD and D3(BJ), 2 runs (238 to 254 atoms): 1,991 to 3,083 s each on 16 vCPUs (AMD EPYC).", "search for the precursor's reaction in the layer with the learned potential PET-MAD and D3(BJ), 6 runs (238 to 254 atoms): 3,479 to 9,080 s each on 16 vCPUs (AMD EPYC, Intel Xeon).", "r²SCAN+rVV10 relaxation of a molecule in the DFT code, with the learned potential PET-MAD choosing the steps (47 atoms): 57 s on 16 vCPUs (AMD EPYC).", "r²SCAN+rVV10 single point of a molecule in the DFT code, with a search for lower electronic states (47 atoms): 56 s on 16 vCPUs (AMD EPYC).", "r²SCAN+rVV10 relaxation, with the learned potential PET-MAD choosing the steps, 17 runs (191 to 254 atoms): 20 to 228 s each on 16 vCPUs (AMD EPYC, Intel Xeon).", "anneals by molecular dynamics, and relaxations with a learned potential, and not DFT, 3 runs (238 to 254 atoms): 133 to 217 s each on one shared H100.", "r²SCAN+rVV10 single point, with a search for lower electronic states, 13 runs (191 to 254 atoms): 67 to 433 s each on 16 vCPUs (AMD EPYC, Intel Xeon).", "r²SCAN+rVV10 held relaxation, with the learned potential PET-MAD choosing the steps, 2 runs (238 to 254 atoms): 101 to 243 s each on 16 vCPUs (Intel Xeon).", "r²SCAN+rVV10 search for a saddle in the DFT code, with the learned potential PET-MAD choosing the steps, 2 runs (254 atoms): 99 to 100 s each on 16 vCPUs (AMD EPYC).", "r²SCAN+rVV10 relaxation of a molecule in the DFT code, with the learned potential PET-MAD choosing the steps (10 atoms): 20 s on 8 vCPUs (AMD EPYC).", "r²SCAN+rVV10 single point of a molecule in the DFT code, with a search for lower electronic states (10 atoms): 21 s on 8 vCPUs (AMD EPYC).", "rev-vdW-DF2 single point, with a search for lower electronic states, 4 runs (191 to 207 atoms): 42 to 65 s each on 16 vCPUs (AMD EPYC, Intel Xeon).", "optB88-vdW single point, with a search for lower electronic states, 4 runs (191 to 207 atoms): 42 to 79 s each on 16 vCPUs (AMD EPYC, Intel Xeon).", "HSE06-D3(BJ) single point, with a search for lower electronic states, 2 runs (191 to 207 atoms): 13 to 14 s each on one H200.", "ωB97M-V single point, with a search for lower electronic states, 3 runs (191 to 207 atoms): 532 to 1,903 s each on 16 vCPUs (AMD EPYC, Intel Xeon).", "rev-vdW-DF2 single point of a molecule in the DFT code, with a search for lower electronic states (47 atoms): 29 s on 16 vCPUs (AMD EPYC).", "optB88-vdW single point of a molecule in the DFT code, with a search for lower electronic states (47 atoms): 32 s on 16 vCPUs (AMD EPYC).", "HSE06-D3(BJ) single point of a molecule in the DFT code, with a search for lower electronic states (47 atoms): 15 s on one H200.", "ωB97M-V single point of a molecule in the DFT code, with a search for lower electronic states (47 atoms): 24 s on one H200.", "rev-vdW-DF2 single point of a molecule in the DFT code, with a search for lower electronic states (10 atoms): 14 s on 8 vCPUs (AMD EPYC).", "optB88-vdW single point of a molecule in the DFT code, with a search for lower electronic states (10 atoms): 15 s on 8 vCPUs (AMD EPYC).", "HSE06-D3(BJ) single point of a molecule in the DFT code, with a search for lower electronic states (10 atoms): 18 s on 8 vCPUs (AMD EPYC).", "ωB97M-V single point of a molecule in the DFT code, with a search for lower electronic states (10 atoms): 42 s on 8 vCPUs (AMD EPYC).", "rev-vdW-DF2 single points on 5 structures in the DFT code, with a search for lower electronic states (254 atoms): 389 s on 16 vCPUs (AMD EPYC).", "optB88-vdW single points on 5 structures in the DFT code, with a search for lower electronic states (254 atoms): 530 s on 16 vCPUs (Intel Xeon).", "HSE06-D3(BJ) single points on 5 structures in the DFT code, with a search for lower electronic states (254 atoms): 1,458 s on 16 vCPUs (AMD EPYC).", "a run of the DFT code that needed more memory (254 atoms): 7,695 s on 16 vCPUs (Intel Xeon).", "ωB97M-V single points on 5 structures in the DFT code, with a search for lower electronic states (254 atoms): 6,643 s on 32 vCPUs (Intel Xeon).", "r²SCAN+rVV10 force constants by finite differences in the DFT code, 7 runs (47 to 254 atoms): 87 to 1,749 s each on 16 vCPUs (AMD EPYC, Intel Xeon).", "ωB97M-V single point, with a search for lower electronic states (191 atoms): 24 s on one H200.", "HSE06-D3(BJ) single point, with a search for lower electronic states, 2 runs (191 atoms): 165 to 341 s each on 16 vCPUs (AMD EPYC, Intel Xeon).", "rev-vdW-DF2 single points on 4 structures in the DFT code, with a search for lower electronic states (238 atoms): 247 s on 16 vCPUs (AMD EPYC).", "optB88-vdW single points on 4 structures in the DFT code, with a search for lower electronic states (238 atoms): 202 s on 16 vCPUs (AMD EPYC).", "HSE06-D3(BJ) single points on 4 structures in the DFT code, with a search for lower electronic states (238 atoms): 1,102 s on 16 vCPUs (AMD EPYC).", "ωB97M-V single points on 4 structures in the DFT code, with a search for lower electronic states (238 atoms): 6,302 s on 16 vCPUs (Intel Xeon)."]}